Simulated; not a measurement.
{"formula": "Zn2Ti3O8", "space_group": "P4_332", "property": "point defect", "of": {"defect": "Nb on Ti's site"}, "method": {"name": "DD-RSH-CAM supercell at one k-point, with the atoms held where r²SCAN left them after a search in PBEsol, and corrected for its size", "program": "VASP 6.6.1, with our DFT code for the band gap and the permittivities, and pydefect 0.10.1 for the correction", "known_error": "Seventeen donors' levels were 0.19 eV from measured ones on average, but the six deeper than 0.1 eV were 0.4 off and the worst 1.7."}, "notes": ["Charges from +1 to −1 were calculated, in a supercell of 104 atoms whose images lie 11.8 Å apart. There, at one mean-value k-point, away from Γ, VASP relaxed ten defect structures with PBEsol, and then, with r²SCAN, the best at each charge that the defect held. A relaxation stops, often at its first step in the second functional, once it is predicted to gain under 4 meV more in the first or 8 meV in the second, and that gain is counted. One that runs out of steps may have up to 50 meV left. The size correction (after Kumagai and Oba) uses a static permittivity of 23.", "Only the nearest neighbours are listed, so longer bonds may be left out.", "The remaining notes are on the crystal's structure and ground state.", "In a wide-gap oxide of Ti, V, Nb, Ta, Mo or W, the gap in r²SCAN is typically 0 to 15% below the measured edge of absorption, by our tests."], "caution": "Some of these results are doubtful; see the notes after them.", "structure": {"cell": {"a": 8.375}, "sites": [["Zn", "8c", 0.2565, 0.2565, 0.2565], ["Ti", "12d", 0.125, 0.3628, 0.8872], ["O", "8c", 0.3916, 0.3916, 0.3916], ["O", "24e", 0.1071, 0.1397, 0.3911]], "relaxed_in": "r²SCAN", "starting_structure": "a calculated one from the Open Quantum Materials Database"}, "values": {"host_band_gap_eV": 5.8, "stable_charges": [1, 0], "further_charges_may_be_stable": true, "transition_levels": [{"charges": "+1/0", "above_valence_band_eV": 4.69, "below_conduction_band_eV": 1.12}]}, "ground_state": {"method": "r²SCAN", "program": "our DFT code", "energy_above_hull_meV_per_atom": 0, "magnetic_order": "none"}, "notes_on_the_results": {"notes": ["VASP then ran DD-RSH-CAM on two of the defect's structures and on the perfect cell, with the atoms held. Those are the states that were stable in r²SCAN or might become so, with any other spin that lay lowest in PBEsol but that neither of the two could hold, and the hybrid hasn't tested any other charge. The valence-band top is the perfect cell's highest level, moved by r²SCAN's step from its k-point to the true top, and the gap of 5.8 eV is DD-RSH-CAM's by our DFT code. DD-RSH-CAM's share of exact exchange falls from 100% at short range to 20% at long range, which is the inverse of the crystal's electronic permittivity, and is half way between at 0.3 Å. Where a band edge is made of d levels whose shell isn't full, DD-RSH-CAM's gap can be far too wide: by 1 to 3 eV in the monoxides from MnO to NiO (Liu et al., 2020, J. Phys.: Condens. Matter 32, 015502). In our tests it is 0.7 eV too wide in TiO₂, whose shell is empty, and in LiCoO₂, whose cobalt has no moment, it is 6.5 eV where HSE06 gives 4.2.", "As the Fermi level rises through the gap, the defect's charge goes from +1 to 0. (+1/0) lies 4.69 eV above the valence-band top and 1.12 eV below the conduction-band bottom. No negative state was found to be stable in the gap (but no starting structure put a second electron into the first one's distortion).", "Counting from the valence-band top, the study from r²SCAN's energies, in HSE06's gap of 4.4 eV, has (+1/0) at 4.04 eV. That puts (+1/0) 0.38 eV below HSE06's conduction-band bottom. That study's energy at a charge of 0 isn't plain r²SCAN's, whose self-interaction tends to spread a carrier. The trapped electron's energy is taken from its orbital, as calculated in the same structure without that carrier.", "At a charge of +1, it has 6 O at 1.91 to 2.11 Å, where Ti had 6 O at 1.86 to 2.06 Å. At a charge of 0, with one unpaired electron and 87% of the atoms' spin on one Nb, it has 6 O at 1.97 to 2.16 Å, where Ti had 6 O at 1.86 to 2.06 Å.", "With self-interaction taken out, the study in r²SCAN traps an electron 0.38 eV from the conduction-band bottom, at a charge of 0. Methods can differ by half an eV or more on such a carrier, even on one structure.", "Where Nb has a partly filled d or f shell, its levels are less sure, since its structures and spins come from semilocal functionals, and a hybrid too can misplace such a shell. At a charge of −1 the extra electrons spread widely from each of the search's usual starting structures that settled in PBEsol, whose conduction band lies too low. So four distorted starting structures were relaxed again at a k-point where that band lies 0.22 eV higher. None gave a settled structure with those electrons localised in the gap. A DX centre isn't ruled out.", "The remaining notes are on the crystal's structure and ground state.", "Learned potentials relaxed some other structures of this formula and put them higher, and DFT didn't calculate them, so one may still be lower."]}, "run_times": {"this_property": ["Our DFT code, r²SCAN DFPT permittivity and Born charges with their ground state (52 atoms, 3×3×3 k-mesh, further k-points of its own for the field's response): 40 s on 16 vCPUs (AMD EPYC).", "Our DFT code, RPA@r²SCAN dielectric matrix at one q-point with its ground state (52 atoms, 1 k-point, 2,451 empty bands, 100 eV screening cutoff): 3.8 min on 16 vCPUs (Intel Xeon).", "Our DFT code, DD-RSH-CAM single point (52 atoms, 3×3×3 k-mesh): 4.3 min on 16 vCPUs (AMD EPYC).", "Our DFT code, DD-RSH-CAM's screened stand-in single point with band energies (52 atoms, 3×3×3 k-mesh, bands at 1 k-point): 5.2 min on 32 vCPUs (Intel Xeon).", "Our DFT code, r²SCAN single point (52 atoms, 3×3×3 k-mesh): 46 s on 4 vCPUs (Intel Xeon Platinum 8259CL).", "Our DFT code, HSE06 single point with band energies (52 atoms, 3×3×3 k-mesh, bands at 1 k-point): 3.3 min on 32 vCPUs (AMD EPYC).", "Our DFT code, r²SCAN single point with band energies (52 atoms, 32 k-points, bands at 4 k-points): 13 s on 16 vCPUs (AMD EPYC).", "Our DFT code, r²SCAN DFPT Γ-point phonons, permittivity and Born charges with their ground state (52 atoms, 3×3×3 k-mesh, further k-points of its own for the field's response): 6.8 min on 4 vCPUs (AMD EPYC 9R45).", "pydefect, finite-size charge corrections, 17 runs: 2 to 4 s each on 4 vCPUs, summing to 49 s.", "Its runs, timed or not, include those on the perfect crystal, and the semilocal search for the defect's structures."]}}